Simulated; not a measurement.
{"formula": "Cu3(PO4)2", "space_group": "P2_1/c", "property": "Bader charges", "method": {"name": "r²SCAN+U (U = 3 eV on Cu), with Bader's analysis of the density", "program": "our DFT code", "known_error": "In our tests on over 100 crystals, our DFT code's and VASP's mean charges of an element differed by 0.01 e in the median, and by about 0.3 e at most, in perchlorates, where our DFT code's match a calculation with all the electrons."}, "notes": ["A Bader charge is not an oxidation state: in a salt it's usually smaller, and in an alloy it also counts how the atoms share the space.", "Our own script averages the atoms' charges, and gives any maximum of the density on a bond between two like atoms of a non-metal or metalloid to those atoms.", "The remaining notes are on the crystal's structure and ground state.", "In our tests on ten oxides and oxychlorides of divalent Cu, the gap in r²SCAN with a U missed measured ones by 0.4 eV on average, and was from 1.0 too narrow to 0.4 too wide.", "r²SCAN+U can choose the wrong magnetic order, or give one to a crystal that really has none."], "caution": "The crystal's structure or ground state is in some doubt; see the notes after the results.", "values": {"mean_charges_e": {"Cu": 1.31, "P": 3.88, "O": -1.46}, "mean_basin_volumes_Å3": {"Cu": 9.6, "P": 2.8, "O": 12.8}}, "structure": {"cell": {"a": 6.006, "b": 7.555, "c": 6.423, "beta": 110.08}, "sites": [["Cu", "2a", 0, 0, 0], ["Cu", "4e", 0.2752, 0.2353, 0.3992], ["P", "4e", 0.2596, 0.6156, 0.1562], ["O", "4e", 0.0526, 0.7459, 0.5872], ["O", "4e", 0.2271, 0.0039, 0.8425], ["O", "4e", 0.2527, 0.51, 0.9542], ["O", "4e", 0.4965, 0.7143, 0.2523]], "relaxed_in": "r²SCAN+U (U = 3 eV on Cu)", "starting_structure": "a calculated one from the Alexandria database"}, "ground_state": {"method": "r²SCAN+U", "program": "our DFT code", "energy_above_hull_meV_per_atom": 37, "magnetic_order": "ferrimagnetic", "kind_of_order_is_decided_in_this_method": false}, "notes_on_the_results": {"notes": ["The remaining notes are on the crystal's structure and ground state.", "The crystal lies 37 meV per atom above another structure of this formula, one from the Materials Project in space group P-1.", "The magnetic order is undecided, since the lowest states are too close to rank with confidence.", "The gap depends on the order: in r²SCAN+U and on the same k-points, another state, with opposed spins and no net moment, has a gap that is 0.06 eV wider."]}, "run_times": {"this_property": ["Our DFT code, r²SCAN+U single point with Bader charges (26 atoms, 144 k-points, spin-polarised): 98 s on 16 vCPUs (AMD EPYC)."]}}